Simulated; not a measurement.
{"formula": "LiUI4", "space_group": "C2/m", "property": "effective masses", "method": {"name": "r²SCAN+rVV10 without spin–orbit coupling or phonons, as the bare bands' conductivity masses, averaged over each edge's carriers at 300 K", "program": "The DFT code and BoltzTraP2 26.3.1", "known_error": "We have no test on magnets or on bands as narrow as its holes', whose masses depend strongly on the functional, and whose real carriers often hop as small polarons."}, "notes": ["The layers lie in the bc plane.", "A carrier's mass is the harmonic mean over directions.", "The distance to the next band is the least at one k-point, among the states within 0.1 eV of the edge.", "The masses are averaged over magnetic domains.", "The moments are held in their order, which a real crystal may have lost at 300 K. Another order, even of nearly the same energy, can halve or double a heavy mass.", "Values are capped at 50 mₑ. A heavier mass is only rough, and the interpolation's noise can make it far too light.", "In reality an actinide's 5f bands are much changed by spin–orbit coupling and by correlation, which are left out, so the figures for any edge that is made of them are only a rough guide.", "The remaining notes are on the crystal's structure and ground state.", "A partly filled 5f shell has several states in r²SCAN, and a calculation can end in one that is up to 0.1 eV per atom above the lowest, with another gap and another ranking of the magnetic orders.", "The ground state's moments on uranium are the spins alone, without the orbital moments that spin–orbit coupling brings. The real moments on uranium, and their order, may be quite different, or they may vanish.", "r²SCAN puts the filled 5f levels of uranium too high and the empty ones too low, so the real gap may be much wider than r²SCAN's, as it was by 1.5 to 2 eV in our tests of three dioxides.", "With spin–orbit coupling a gap in r²SCAN+rVV10 is usually too narrow, so it needn't be nearer the real one than the gap without.", "r²SCAN+rVV10 can choose the wrong magnetic order, or give one to a crystal that really has none."], "caution": "Some of these results are doubtful; see the notes after them.", "structure": {"cell": {"a": 14.215, "b": 4.433, "c": 7.514, "beta": 99.61}, "sites": [["Li", "2a", 0, 0, 0], ["U", "2d", 0, 0.5, 0.5], ["I", "4i", 0.1309, 0, 0.3684], ["I", "4i", 0.3792, 0, 0.1187]], "relaxed_in": "r²SCAN+rVV10", "starting_structure": "a calculated one from the Alexandria database"}, "values": {"electron_mass_mₑ": 0.99, "electron_masses_by_direction_mₑ": {"along b": 0.51, "at 10° from a": 1.1, "at 10° from the normal to the ab plane": 8.7}, "electron_mass_within_layers_mₑ": 0.92, "electron_density_of_states_mass_mₑ": 1.4, "effective_density_of_conduction_states_at_300_K_per_cm3": 4.2e+19, "distance_to_the_next_conduction_band_of_its_spin_eV": 0.54, "hole_mass_mₑ": "over 50", "hole_masses_by_direction_mₑ": {"at 4° from c": "over 50", "along b": "over 50", "at 4° from the normal to the bc plane": "over 50"}, "hole_mass_within_layers_mₑ": "over 50", "hole_density_of_states_mass_mₑ": 20, "effective_density_of_valence_states_at_300_K_per_cm3": 2.3e+21, "distance_to_the_next_valence_band_of_its_spin_eV": 0.0}, "ground_state": {"method": "r²SCAN+rVV10", "program": "dft", "energy_above_hull_meV_per_atom": 50, "magnetic_order": "antiferromagnetic"}, "notes_on_the_results": {"notes": ["Holes: 51 mₑ at 4° from c, 76 along b and 130 at 4° from the normal to the bc plane, with a harmonic mean of 74. Within the layers the mass runs from 52 mₑ along c to 76 along b, with a harmonic mean of 61. Their density-of-states mass, with all bands and valleys, is 20.4 mₑ. At the edge's own wavevector, the next band of its spin lies 0.07 eV lower. Among the states within 0.1 eV of the edge, that vertical distance falls to zero.", "The gap of these bands, 0.96 eV, is well under HSE06's, 2.06, so their edges may be other states than the real ones, or have other shapes.", "The magnetic cell is twice as large as the crystal's primitive cell. That folds the bands, so the next band can be the same one, brought from another wavevector."]}, "run_times": {"this_property": ["r²SCAN+rVV10 single point with band energies, 5 runs (12 atoms, 100 k-points, spin-polarised): from 48 s (bands at 61 k-points) to 2.2 min (bands at 320 k-points) on 16 vCPUs (Intel Xeon), summing to 7.0 min.", "BoltzTraP2, band interpolation and Boltzmann transport (12 atoms, 8 bands, 581 irreducible k-points): 6 s on 4 vCPUs (AMD EPYC).", "Together these used 1.9 vCPU-hours."]}}